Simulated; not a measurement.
{"formula": "HfTiO4", "space_group": "P-1", "property": "elastic stiffness", "method": {"name": "r²SCAN, from the stresses under strains of about 1% with the atoms relaxed, at 0 K", "program": "dft", "known_error": "In our tests of r²SCAN on semiconductors and insulators without moments, the bulk modulus was typically 6% from the measured one (167 crystals), and the shear modulus 4%, mostly too high (57)."}, "notes": ["The constants are the independent ones, in Voigt's notation, with x along a and y in the plane of a and b.", "The first three moduli are a polycrystal's, as Hill's means of Reuss's and Voigt's bounds, and they give the sound speeds and the Debye temperature. The hydrostatic bulk modulus is a single crystal's, in the limit of zero pressure. The minimum conductivity is Cahill's estimate of what vibrations alone would carry in the same solid fully disordered, at high temperature, and isn't the crystal's.", "An elastically stable crystal can still have unstable vibrations.", "The values leave out spin–orbit coupling.", "The remaining notes are on the crystal's structure and ground state.", "In a wide-gap oxide of Ti, V, Nb, Ta, Mo or W, the gap in r²SCAN is typically 0 to 15% below the measured edge of absorption, by our tests."], "caution": "Some of these results are doubtful; see the notes after them.", "structure": {"cell": {"a": 4.88, "b": 5.021, "c": 5.354, "alpha": 94.65, "beta": 92.22, "gamma": 94.22}, "sites": [["Hf", "2i", 0.0248, 0.2801, 0.2184], ["Ti", "2i", 0.473, 0.2427, 0.6911], ["O", "2i", 0.218, 0.0831, 0.8826], ["O", "2i", 0.2474, 0.5915, 0.0779], ["O", "2i", 0.2557, 0.524, 0.5628], ["O", "2i", 0.291, 0.0434, 0.3849]], "relaxed_in": "r²SCAN", "starting_structure": "an ordered model of a disordered alloy, made by putting other elements into a structure from the Materials Project or the Crystallography Open Database and relaxing it with the learned potential PET-OMat"}, "values": {"bulk_modulus_GPa": 183, "shear_modulus_GPa": 75.3, "young_modulus_GPa": 199, "poisson_ratio": 0.32, "elastically_stable": true, "elastic_constants_GPa": {"C11": 366, "C12": 146, "C13": 143, "C22": 354, "C23": 96.6, "C33": 286, "C44": 57.2, "C55": 75.8, "C66": 97.1, "C14": 27.2, "C15": 32.0, "C16": -12.2, "C24": 29.9, "C25": 21.5, "C26": -3.2, "C34": -19.8, "C35": 33.3, "C36": -27.2, "C45": -17.6, "C46": 28.4, "C56": 6.9}, "density_g_per_cm3": 7.4, "hydrostatic_bulk_modulus_GPa": 168, "bulk_modulus_bounds_GPa": [168, 198], "shear_modulus_bounds_GPa": [63.1, 87.4], "universal_anisotropy_index": 2.1, "bulk_over_shear_modulus": 2.43, "young_moduli_along_x_y_z_GPa": [241, 273, 203], "linear_compressibilities_along_x_y_z_per_TPa": [1.56, 1.98, 2.41], "longitudinal_sound_speed_km_per_s": 6.19, "transverse_sound_speed_km_per_s": 3.19, "mean_sound_speed_km_per_s": 3.57, "debye_temperature_K": 480, "minimum_lattice_thermal_conductivity_W_per_m_K": 1.4}, "measured": ["Measured on HfTiO4 (columbite-type (alpha-PbO2), disordered cations, Pbcn): bulk modulus 147 GPa (ceramic, 300 K, high-pressure x-ray diffraction).", "Measured on HfTiO4 (Pbcn): density 7.21 g/cm³."], "ground_state": {"method": "r²SCAN", "program": "dft", "energy_above_hull_meV_per_atom": 16, "magnetic_order": "none"}, "notes_on_the_results": {"notes": ["The crystal is so anisotropic that its polycrystal's shear modulus, and what follows from that, is only a rough guide."]}, "run_times": {"this_property": ["r²SCAN relaxation in a fixed cell for the elastic constants, 11 runs (12 atoms, 144 k-points): from 11 s (1 step) to 1.9 min (5 steps) on 4 vCPUs, summing to 9.2 min.", "r²SCAN relaxation in a fixed cell for the elastic constants, 2 runs (12 atoms, 144 k-points): 10 s (5 steps) and 12 s (6 steps) on 16 vCPUs (AMD EPYC).", "Together these used 43 vCPU-minutes."]}}